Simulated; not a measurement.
{"formula": "Li8NbO6", "space_group": "P-1", "property": "refractive index and optical absorption", "method": {"name": "r²SCAN by independent particles, moved to HSE06's gap, without excitons, local fields, phonons or spin–orbit coupling", "program": "dft", "known_error": "We have no test on magnets, and in our tests on 54 other crystals with direct gaps over 1.2 eV, it missed the refractive index measured below the gap by 3% on average."}, "notes": ["The onsets share the error of HSE06's gap. In our one test on a magnet of a 4d or 5d metal HSE06's gap was about 2 eV wider than the measured one, and in 44 magnetic insulators of 3d metals it missed by 0.7 eV on average.", "The remaining notes are on the crystal's structure and ground state.", "r²SCAN can choose the wrong magnetic order, or give one to a crystal that really has none."], "caution": "Some of these results are doubtful; see the notes after them.", "values": {"refractive_index_at_long_wavelengths": 1.83, "electronic_permittivity": 3.33, "refractive_index_at_589_nm": 1.95, "refractive_index_at_589_nm_by_polarisation": {"at 43° from b": 1.87, "nearly perpendicular to the bc plane": 1.97, "at 42° from c": 2.01}, "birefringence_at_long_wavelengths": 0.041, "birefringence_at_589_nm": 0.141, "abbe_number": null, "onset_of_direct_absorption_at_1_per_μm_eV": 2.05, "onset_above_band_gap_eV": 0.1, "onset_of_direct_absorption_at_10_per_μm_eV": 6.08, "direct_absorption_at_589_nm_per_μm": 3.1, "efficiency_of_an_ideal_solar_cell_0.5_μm_thick_by_direct_absorption_percent": 13.2}, "structure": {"cell": {"a": 5.331, "b": 5.453, "c": 5.923, "alpha": 91.2, "beta": 115.75, "gamma": 119.01}, "sites": [["Li", "2i", 0.1286, 0.2356, 0.6372], ["Li", "2i", 0.2632, 0.4962, 0.3672], ["Li", "2i", 0.2994, 0.6317, 0.9748], ["Li", "2i", 0.4115, 0.8973, 0.646], ["Nb", "1a", 0, 0, 0], ["O", "2i", 0.1297, 0.9055, 0.7539], ["O", "2i", 0.1565, 0.7626, 0.2436], ["O", "2i", 0.4812, 0.391, 0.2404]], "relaxed_in": "r²SCAN", "starting_structure": "a calculated one from the Open Quantum Materials Database"}, "ground_state": {"method": "r²SCAN", "program": "dft", "energy_above_hull_meV_per_atom": 57, "magnetic_order": "antiferromagnetic"}, "notes_on_the_results": {"notes": ["Every transition is moved up by 1.25 eV, which makes the least direct gap 2.04 eV, as in HSE06. The band gap in HSE06 is 1.95 eV, and without phonons nothing is absorbed between the two.", "The transition across r²SCAN's least direct gap is forbidden or nearly so: its Kane energy 2|p|²/m is under 0.01 eV. No transition at that point up to 3.0 eV higher has a mean Kane energy of 1 eV.", "Some polarisation reaches 1 per μm at 2.04 eV, and each has done so by 2.61 eV. But they don't all reach it at once until 5.07 eV.", "Up to 9 eV, the mean ε₂, smoothed, has peaks of 0.37 at 2.2 eV, 0.28 at 3.1 eV, 0.34 at 5.1 eV and 3.7 at 7.0 eV.", "Light of 589 nm lies above the direct gap, so the index there is the real part of a complex one, which we haven't tested and which can change fast with the wavelength. The mean index doesn't rise from 656 nm to 486, where it is 1.89 and 1.85, so it has no Abbe number.", "Sunlight (AM1.5G) offers 15.8 mA/cm² above the band gap of 1.95 eV, of which a film 500 nm thick on a mirror, with no reflection at its front, absorbs 8.8 by direct transitions. With only the radiative loss of a perfect absorber with that gap, a film's efficiency would be 13.2%. That is as uncertain as the absorption near the edge.", "The shift exceeds the gap that it corrects, so the strength of the absorption near the edge is uncertain. Where that absorption is strong, the index is uncertain too, even at long wavelengths. In a magnet one shift for all transitions is crude, and those within an ion's own shell, which colour many such crystals, are missing.", "The remaining notes are on the crystal's structure and ground state.", "The crystal's relaxation began in space group R-3 with 15 atoms in the primitive cell, and didn't keep that symmetry.", "Without a U, the gap in r²SCAN of a compound with moments on an open d shell can be several times too narrow."]}, "run_times": {"this_property": ["HSE06 single point with band energies (30 atoms, 36 k-points, bands at 7 k-points, spin-polarised): 65 s on 16 vCPUs (AMD EPYC).", "r²SCAN single point with independent-particle optics, 2 runs (30 atoms, 200 k-points, spin-polarised): 80 s (1 k-point for the optics, 46 empty bands) and 19 min (78 empty bands) on 16 vCPUs (AMD EPYC).", "Together these used 5.6 vCPU-hours."]}}